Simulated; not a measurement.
{"formula": "Zn(C2NF3)2(AsF6)2", "space_group": "P2_1/c", "property": "relaxed structure and formation energy", "method": {"name": "r²SCAN+rVV10", "program": "dft", "known_error": "On layered crystals in our tests, it missed measured formation enthalpies by 0.08 eV per atom and volumes by 1.9% on average; but in 131 F-rich crystals, r²SCAN+rVV10, mostly without a U, made every volume smaller than the measured one, by 6% on average. Its competing phases and elements may have used one too. Put on one zero, their energies agreed within 0.13 meV per atom in nine of ten, but about one magnetic run in fifty ended in another state."}, "notes": ["The hull is built from a list of measured and predicted phases of these elements, in the same method. Most of those were relaxed by a learned potential and then loosely by DFT, which in a few left the potential's cell as it was.", "A label such as C1 counts that element's sites, in the structure's order.", "Our list of phases has no other structure of this formula, so none was compared.", "The relaxed crystal is itself among the listed phases, one from the Materials Project.", "The gap of a halide in r²SCAN+rVV10 is typically 25 to 35% too narrow, by our tests."], "structure": {"cell": {"a": 10.945, "b": 6.428, "c": 10.304, "beta": 103.04}, "sites": [["Zn", "2a", 0, 0, 0], ["C", "4e", 0.2604, 0.2073, 0.0823], ["C", "4e", 0.3954, 0.2395, 0.6378], ["As", "4e", 0.1912, 0.7544, 0.2989], ["N", "4e", 0.1594, 0.1581, 0.0385], ["F", "4e", 0.0546, 0.688, 0.3583], ["F", "4e", 0.0869, 0.7227, 0.6384], ["F", "4e", 0.1628, 0.4887, 0.8278], ["F", "4e", 0.2065, 0.4951, 0.263], ["F", "4e", 0.2823, 0.7233, 0.4562], ["F", "4e", 0.3165, 0.6786, 0.7326], ["F", "4e", 0.4189, 0.0513, 0.5976], ["F", "4e", 0.4193, 0.2461, 0.7695], ["F", "4e", 0.4655, 0.1217, 0.093]], "relaxed_in": "r²SCAN+rVV10", "before_relaxation": {"source": "a calculated one from the Materials Cloud three-dimensional crystals database, as copied in the data set Massive Atomic Diversity", "space_group": "P2_1/c", "cell": {"a": 11.49, "b": 6.835, "c": 10.677, "beta": 104.32}, "sites": [["Zn", "2a", 0, 0, 0], ["C", "4e", 0.2488, 0.2027, 0.0823], ["C", "4e", 0.3765, 0.2325, 0.6299], ["As", "4e", 0.1818, 0.7459, 0.2967], ["N", "4e", 0.1527, 0.1443, 0.045], ["F", "4e", 0.0548, 0.6785, 0.3634], ["F", "4e", 0.0695, 0.7103, 0.6441], ["F", "4e", 0.1623, 0.51, 0.8409], ["F", "4e", 0.187, 0.5005, 0.2462], ["F", "4e", 0.2817, 0.6947, 0.4465], ["F", "4e", 0.2977, 0.6848, 0.7243], ["F", "4e", 0.3883, 0.0491, 0.5923], ["F", "4e", 0.4086, 0.2438, 0.7588], ["F", "4e", 0.4459, 0.1485, 0.08]]}}, "values": {"formation_energy_eV_per_atom": -1.767, "energy_above_hull_meV_per_atom": 150, "cohesive_energy_eV_per_atom": 4.14, "band_gap_eV": 6.45, "gap_is_direct": true, "least_direct_gap_eV": 6.45, "density_g_per_cm3": 2.98, "volume_Å3_per_atom": 13.08, "magnetic_order": "none", "dimensions_of_bonding": 2, "is_polar": false, "nearest_neighbours_Å": {"C–N": 1.14, "C–F": 1.32, "As–F": 1.71, "Zn–N": 1.98}, "neighbours": {"Zn": "2 N at 1.98 Å and 4 F (2 at 2.08 and 2 at 2.09 Å) [ZnN₂F₄ octahedron, angles 86 to 94°]", "C1": "1 N at 1.14 Å and 1 C at 1.50 Å (N–C–C 177°)", "C2": "3 F (2 at 1.32 and 1 at 1.33 Å) and 1 C at 1.50 Å", "As": "6 F (1 at 1.71, 3 at 1.72 and 2 at 1.79 Å) [AsF₆ octahedron, angles 86 to 93°]", "N": "1 C at 1.14 Å and 1 Zn at 1.98 Å (C–N–Zn 162°)", "F1 and F2": "1 As at 1.79 Å and 1 Zn at 2.08 to 2.09 Å (As–F–Zn 140 to 142°)", "F3, F4, F5 and F6": "1 As at 1.71 to 1.72 Å", "F7, F8 and F9": "1 C at 1.32 to 1.33 Å"}, "lowest_mixture_of_other_formulas": [{"formula": "CF4", "space_group": "C2/c", "share_of_atoms": 0.463, "formation_energy_eV_per_atom": -2.036, "structure_is_from": "the Materials Project"}, {"formula": "AsF3", "space_group": "Pna2_1", "share_of_atoms": 0.296, "formation_energy_eV_per_atom": -2.296, "structure_is_from": "the Materials Project"}, {"formula": "ZnF2", "space_group": "P4_2/mnm", "share_of_atoms": 0.111, "formation_energy_eV_per_atom": -2.619, "structure_is_from": "the Materials Project"}, {"formula": "N2", "space_group": "P4_2/mnm", "share_of_atoms": 0.074, "formation_energy_eV_per_atom": -0.047, "structure_is_from": "the Materials Project"}, {"formula": "C", "share_of_atoms": 0.056}], "energy_above_that_mixture_meV_per_atom": 150}, "notes_on_the_results": {"notes": ["DFT reaches this structure both by itself and after a learned potential has taken the relaxation's first steps. No distortion of lower symmetry was looked for, except any that an order of spins or orbitals brings, so the crystal may be unstable against one.", "Through its 2 N and 4 F, Zn shares corners with 4 As. Through its 6 F, As shares corners with 2 Zn. That count leaves out C.", "The strongest bonds, judged by their lengths, form layers, and the shortest contact between those is F–F at 2.71 Å.", "The formation energy is relative to hcp Zn, graphite, grey As, N₂ molecules and F₂ molecules.", "No moments survive from a start with parallel spins.", "The band gap is direct, at Γ."]}, "run_times": {"relaxation_and_ground_state": ["The learned potential PET-MAD, first guess at the structure, which DFT may not use (54 atoms): 39 s on 4 vCPUs (AMD EPYC).", "r²SCAN+rVV10 single point, 2 runs (54 atoms, spin-polarised): 17 s (12 k-points) and 20 s (18 k-points) on 16 vCPUs (AMD EPYC).", "r²SCAN+rVV10 relaxation, 4 runs (54 atoms): from 20 s (12 k-points, 5 steps) to 39 s (18 k-points, 10 steps) on 16 vCPUs (AMD EPYC), summing to 1.9 min.", "r²SCAN+rVV10 single point with band energies, 2 runs (54 atoms, 18 k-points): 16 s (bands at 16 k-points) and 29 s (bands at 46 k-points) on 16 vCPUs (AMD EPYC).", "Together these used 55 vCPU-minutes."]}}